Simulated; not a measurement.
{"material": "amorphous Si₅₂B₂₄P₁₇Zn₇ oxide", "nominal_atomic_percent": {"B": 8.29, "O": 65.46, "P": 5.87, "Si": 17.96, "Zn": 2.42}, "how_its_cells_were_made": "The learned potential PET-MAD-S 1.6 cooled 6 melts of about 99 atoms (starting temperature 3800 to 4500 K) at 110 to 120 K/ps, with its pressure corrected to DFT's, to 45% of their starting temperature, and then to 300 K in a few ps. VASP, in r²SCAN+rVV10 without spin, then relaxed each glass's atoms and volume at 0 K. Springs kept the hot anions from pairing. So fast a quench leaves more disorder than a real glass has, and the composition may really crystallise or unmix.", "cell": "Number 3 of 6. One cell's values scatter about the glass's.", "atoms_in_the_cell": {"B": 8, "O": 65, "P": 6, "Si": 18, "Zn": 2}, "structure": {"method": "A learned potential's quench, last relaxed in r²SCAN+rVV10 by our DFT code.", "cubic_cell_side_angstrom": 11.114, "positions_angstrom": {"B": [[7.09, 7.84, 5.59], [2.11, 0.92, 3.52], [6.46, 6.52, 0.87], [2.44, 2.76, 7.83], [6.62, 1.55, 3.56], [8.89, 9.75, 10.68], [8.15, 3.63, 3.56], [9.87, 2.0, 3.03]], "O": [[0.42, 1.58, 10.04], [4.7, 5.38, 7.57], [2.24, 3.06, 9.19], [0.8, 6.45, 3.65], [5.9, 2.93, 10.7], [8.03, 4.99, 3.72], [7.35, 10.94, 7.15], [0.49, 10.65, 0.58], [7.53, 6.74, 1.71], [9.8, 1.05, 2.07], [7.23, 2.77, 3.97], [2.78, 9.78, 1.41], [7.19, 7.43, 4.22], [6.69, 5.29, 9.52], [2.98, 7.68, 4.14], [5.21, 1.79, 3.31], [0.83, 5.86, 6.66], [8.99, 5.14, 8.46], [2.38, 3.73, 6.91], [8.41, 7.9, 6.2], [6.64, 0.56, 4.85], [5.38, 4.93, 5.17], [4.49, 7.43, 9.22], [0.32, 1.62, 6.46], [6.23, 7.0, 6.46], [6.5, 0.76, 9.39], [10.65, 8.53, 4.77], [4.53, 0.69, 1.02], [11.07, 6.5, 9.07], [6.21, 7.53, 0.02], [7.74, 3.05, 8.88], [6.46, 9.23, 5.57], [1.25, 3.47, 0.35], [7.23, 0.85, 2.46], [8.69, 10.44, 9.47], [0.44, 8.68, 2.28], [6.45, 9.19, 8.98], [2.66, 1.47, 7.49], [0.65, 10.32, 9.06], [8.18, 1.78, 0.1], [9.69, 5.45, 11.1], [1.47, 8.18, 7.77], [2.67, 1.75, 2.56], [11.01, 3.87, 9.37], [1.57, 10.41, 6.55], [2.37, 1.2, 4.83], [0.45, 3.73, 5.13], [2.85, 5.84, 2.36], [4.65, 9.57, 10.75], [9.45, 8.56, 10.67], [2.57, 5.19, 4.74], [8.72, 10.29, 5.2], [1.31, 10.99, 3.17], [9.56, 7.07, 2.88], [4.15, 3.35, 1.28], [2.45, 5.94, 8.72], [10.31, 9.43, 7.16], [9.31, 3.23, 2.91], [10.59, 1.69, 4.18], [8.44, 10.35, 0.74], [7.02, 4.66, 7.07], [4.11, 4.89, 10.22], [9.31, 2.96, 6.05], [2.67, 0.21, 10.4], [5.84, 5.31, 1.02]], "P": [[10.59, 2.55, 5.51], [7.55, 4.58, 8.54], [0.96, 3.02, 10.07], [7.23, 10.55, 5.64], [5.79, 5.52, 6.42], [2.41, 6.4, 3.72]], "Si": [[8.36, 0.73, 1.35], [4.04, 5.92, 8.95], [0.71, 9.58, 7.64], [1.18, 6.63, 8.05], [10.15, 5.3, 9.62], [7.1, 2.09, 10.06], [4.24, 1.87, 2.09], [9.52, 8.98, 5.84], [5.11, 4.18, 0.16], [8.03, 6.5, 3.26], [1.07, 0.08, 10.3], [5.47, 8.42, 10.01], [3.69, 10.61, 0.35], [7.26, 10.57, 8.75], [10.95, 7.72, 3.43], [1.56, 4.66, 5.88], [1.77, 0.85, 6.27], [1.24, 10.02, 1.88]], "Zn": [[2.4, 4.31, 1.51], [9.29, 7.15, 0.69]]}}, "density": {"method": "The volume that VASP's r²SCAN+rVV10 gave after the learned potential's quench.", "known_error": "It was 4% from the measured density (root mean square) in 45 oxide glasses and dense films.", "g_per_cm3": 2.36}, "thermal_conductivity": {"method": "Calculated by the harmonic theory of Allen and Feldman, in r²SCAN+rVV10 without spin, by our plane-wave PAW DFT code. That relaxed the cell's atoms again at its volume, to 0.003 eV/Å, and found its force constants by perturbation theory, at 500 eV and Γ. They were interpolated to 4×4×4 wavevectors, with the long-ranged forces of the Born charges. A mode's diffusivity sums its couplings to the others by the heat flux, and we gave that sum's delta function a Gaussian's standard deviation of 1.6 meV, which is four spacings of the lower half of the modes. The modes have Bose–Einstein statistics, and the structure is frozen at every temperature. Anharmonicity, the long free paths of sound waves, any electrons' heat and a film's interfaces are left out.", "known_error": "It usually reads low, and it failed its check on films. For about 55 bulk oxide glasses at room temperature, it gave a median 0.8 of the measured value, and 0.65 to 1.1 for eight in ten. About a quarter of those were measured as diffusivities, which we multiplied by our own heat capacities. For 19 oxide and nitride films the median was 0.8 too, but that range was 0.5 to 1.6, and it predicted the changes between one laboratory's films no better than assuming none. In–Zn and In–Ga–Zn oxides read 0.45 to 0.75, and no oxide of Hf or Zr could be checked. Other temperatures are nearly unchecked, and the cold values can be much lower still, as Si₃N₄'s was at 100 K.", "cautions": ["Some of these results are doubtful; see the notes after them."], "at_300_k_w_per_m_k": 0.819, "along_x_y_and_z_at_300_k_w_per_m_k": [0.576, 1.01, 0.874], "by_temperature_w_per_m_k": {"100 K": 0.439, "150 K": 0.587, "200 K": 0.688, "250 K": 0.762, "300 K": 0.819, "400 K": 0.899, "500 K": 0.951, "600 K": 0.986}, "notes_on_the_results": {"cautions": ["In this cell, some interpolated modes away from Γ are imaginary, and are left out."]}}, "dielectric_response": {"method": "Perturbation theory in r²SCAN+rVV10 by our DFT code, on a shifted 2×2×2 mesh, with the ions' part from the harmonic modes at Γ. One soft mode can dominate that part in a cell.", "known_error": "These weren't themselves checked against measurements. In 356 oxide cells both constants were a median 2% above those of a method in VASP, whose static constant erred by about 25% against measured oxides. That one was 1.6 to 1.8 times too high for five of nine films with much La or Zr, and only 0.4 to 0.6 of the four highest measured constants, those of Nb₂O₅, SrTa₂O₆, LaLuO₃ and a bismuth borate.", "electronic_dielectric_constant": 2.24, "static_dielectric_constant": 6.42, "mean_born_charges_e": {"B": 2.39, "O": -1.58, "P": 3.43, "Si": 3.3, "Zn": 1.97}}, "run_times": ["r²SCAN+rVV10 relaxation, perturbation theory with a field and Allen–Feldman sums in our DFT code (99 atoms): 416 s on 16 vCPUs (Intel Xeon)."]}